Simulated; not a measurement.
{"title": "On HfF₄(-111), one Hf atom takes 2 Cl in exchange for the surface's halide", "sort": "ligand exchange", "process": "A model of a step in thermal atomic layer etching. Materials and reagents are varied systematically, so this pair needn't be a known or workable etch.", "surface": "HfF₄(-111). The reacting atom is one of the top Hf atoms, chosen for its low coordination. It starts with 6 F as neighbours, of which 2 F are terminal.", "notation": "Each energy is that of its equation's right side less the left, so it's negative where energy is released. What isn't in square brackets is a gas.", "series": [{"series": "On fluorides and fluorinated surfaces, a metal atom takes 2 Cl in exchange for the surface's halide", "what_changes": "the surface", "here": "HfF₄(-111)"}, {"series": "On surfaces of HfF₄, a metal atom takes 2 Cl in exchange for the surface's halide", "what_changes": "the face or the site", "here": "HfF₄(-111)"}, {"series": "On HfF₄(-111), one Hf atom takes 2 of an anionic ligand in exchange for the surface's halide", "what_changes": "the ligand", "here": "Cl"}, {"series": "On HfF₄(-111), one Hf atom takes one Cl after another", "what_changes": "their number", "here": 2}], "method": {"slab": "The slab was cut from the crystal, at r²SCAN+rVV10's lattice, as a stoichiometric and nonpolar one whose ending the learned potential PET-MAD chose. Both its sides were relaxed in r²SCAN+rVV10 before its lowest atoms were held. For this record DFT relaxed all but the 69 held atoms of the slab's 195 (Hf₃₉F₁₅₆), in a periodic cell of 12.51 by 15.25 Å at 111° (1.78 nm²) that is 35 Å high.", "dft": "Plane-wave PAW DFT in our DFT code, with a cutoff of 570 eV (around which the plane waves fade out), the Γ point alone, Gaussian smearing of 0.02 eV and a dipole correction. Each gas is one molecule in a box, at the same cutoff. Structures were converged on r²SCAN+rVV10's own forces, to 0.03 eV/Å unless a doubt says otherwise, by our optimiser, in which a learned potential only chooses the next point. Each energy is then a single point with a search for lower electronic states, magnetic ones included. The values in HSE06-D3(BJ), rev-vdW-DF2, RPBE and ωB97M-V are such single points on r²SCAN+rVV10's structures, and not those methods' own minima or saddles. RPBE has no dispersion term, so can put a state that dispersion binds, as it does a large adsorbed molecule, far too high.", "search": "Each changed surface was searched with the potential PET-MAD-S 1.6, learned from r²SCAN without spin, with D3(BJ) added, in 144 to 480 relaxations from random starts, short hot dynamics, ligands placed anew and hops of anions. Only forms in which every ligand is whole and bonded to the reacting atom, and no other metal atom has moved by over 1.6 Å, were counted. Those counts include a deeper search, from new starts and with more moves of anions, for the surface with 2 Cl on its Hf atom and 2 F fewer and the surface without its Hf atom and 4 F. The vacancy was also searched without the limit on moves, which gained 0.1 eV at most. Molecules' shapes and spins were searched with the learned potential OrbMol-v2. DFT relaxed the lowest one or few of each, and its own lowest is given. A lower form may exist.", "crystal": "The bulk crystal is HfF₄ in the space group C2/c, relaxed in r²SCAN+rVV10, with a 3×3×4 mesh of k-points."}, "known_errors": ["This sort missed our check against the temperatures at which chlorosilanes and TiCl₄ begin to etch fluoride powders, which tests only an order. Over 17 cases, the energy of an atom's whole removal from one flat face in r²SCAN+rVV10 put 28 of 38 like pairs (74%) in the measured order, where the mark was 75% and chance gives 50%. Those cases rest on seven slabs, and no other ligand or sort of surface was tested.", "A search with twice the effort and another seed led DFT to a form of one of the changed surfaces over 0.1 eV lower in 11 of 46 repeated cases (by up to 1.33 eV). Those repeats were made without any deeper search. On halides, slabs with 1.5 to 2.1 times the atoms changed 12 cases' energies by 0.076 eV on average (2.1% of their mean size), and by at most 0.22. VASP, on the same structures and where it found the same total moments, changed 26 cases' energies by 0.035 eV on average (1.3% of their mean size), and by at most 0.18. A finer k-mesh changed 24 cases' energies by 0.007 eV on average (0.2% of their mean size), and by at most 0.08.", "With two or more ligands on the atom, one search alone can miss a far lower form. ", "Molecules and crystals passed our check of the changes between like cases, against measured or tabulated enthalpies, which include the vibrations that these energies lack. r²SCAN+rVV10's mean errors, with their shares of the enthalpies' mean size, were 0.17 eV (5%) for 19 sublimations of halides, 0.10 eV (9%) for 13 gaseous dimers and adducts, 0.31 eV (33%) for 9 gas reactions that each exchange two to four F for Cl (half of it from InF₃ alone) and 0.33 eV (35%) for 4 reactions that form gaseous acetylacetonates. In the first two groups its values mostly lie above the enthalpies. On r²SCAN+rVV10's structures the four shares were 4, 8, 50 and 52% in HSE06-D3(BJ); 11, 10, 39 and 46% in rev-vdW-DF2; 43, 42, 41 and 53% in RPBE; 4, 5, 35 and 24% in ωB97M-V.", "Energies are electronic ones, extrapolated to no smearing, with no zero-point, thermal or entropy terms and no spin–orbit coupling. They hold for this slab and coverage, and the slab's size wasn't varied for this case.", "These are differences between minima. No barrier was calculated, nor any decomposition of the ligands, and each gas is the one written molecule, though some would condense or form larger ones."], "values": [{"quantity": "energy to take up the last ligand from its acid", "definition": "[the surface with 1 Cl on its Hf atom and 1 F fewer] + HCl → [the surface with 2 Cl on its Hf atom and 2 F fewer] + HF", "eV": {"r²SCAN+rVV10": 0.22, "HSE06-D3(BJ)": 0.11, "rev-vdW-DF2": 0.23, "RPBE": 0.34, "ωB97M-V": 0.21}, "agreement": "The 4 methods with dispersion agree on the sign, and span 0.12 eV, or 55% of r²SCAN+rVV10's value. RPBE, without dispersion, has the same sign as r²SCAN+rVV10."}, {"quantity": "energy for the atom to leave with its ligands", "definition": "[the surface with 2 Cl on its Hf atom and 2 F fewer] → [the surface without its Hf atom and 4 F] + HfF₂Cl₂", "eV": {"r²SCAN+rVV10": 2.89, "HSE06-D3(BJ)": 2.8, "rev-vdW-DF2": 2.3, "RPBE": 0.96, "ωB97M-V": 2.9}, "agreement": "The 4 methods with dispersion agree on the sign, and span 0.60 eV, or 21% of r²SCAN+rVV10's value. RPBE, without dispersion, has the same sign as r²SCAN+rVV10."}, {"quantity": "energy for the atom to leave as its plain halide", "definition": "[the starting surface] → [the surface without its Hf atom and 4 F] + HfF₄", "eV": {"r²SCAN+rVV10": 2.96, "HSE06-D3(BJ)": 2.79, "rev-vdW-DF2": 2.35, "RPBE": 1.16, "ωB97M-V": 2.95}, "agreement": "The 4 methods with dispersion agree on the sign, and span 0.61 eV, or 21% of r²SCAN+rVV10's value. RPBE, without dispersion, has the same sign as r²SCAN+rVV10."}, {"quantity": "energy of the whole removal from this site", "definition": "[the starting surface] + 2 HCl → [the surface without its Hf atom and 4 F] + HfF₂Cl₂ + 2 HF", "eV": {"r²SCAN+rVV10": 3.33, "HSE06-D3(BJ)": 3.04, "rev-vdW-DF2": 2.77, "RPBE": 1.59, "ωB97M-V": 3.31}, "agreement": "The 4 methods with dispersion agree on the sign, and span 0.56 eV, or 17% of r²SCAN+rVV10's value. RPBE, without dispersion, has the same sign as r²SCAN+rVV10."}, {"quantity": "energy of the whole removal from the bulk crystal", "definition": "[one Hf atom's share of the bulk crystal] + 2 HCl → HfF₂Cl₂ + 2 HF", "eV": {"r²SCAN+rVV10": 3.09, "HSE06-D3(BJ)": 2.63, "rev-vdW-DF2": 2.39, "RPBE": 0.91, "ωB97M-V": 3.14}, "agreement": "The 4 methods with dispersion agree on the sign, and span 0.75 eV, or 24% of r²SCAN+rVV10's value. RPBE, without dispersion, has the same sign as r²SCAN+rVV10."}, {"quantity": "energy to take up the last ligand from another reagent", "definition": "[the surface with 1 Cl on its Hf atom and 1 F fewer] + SiCl₄ → [the surface with 2 Cl on its Hf atom and 2 F fewer] + SiFCl₃", "eV": {"r²SCAN+rVV10": -0.32, "HSE06-D3(BJ)": -0.32, "rev-vdW-DF2": -0.25, "RPBE": -0.13, "ωB97M-V": -0.32}, "agreement": "The 4 methods with dispersion agree on the sign, and span 0.07 eV, or 22% of r²SCAN+rVV10's value. RPBE, without dispersion, has the same sign as r²SCAN+rVV10."}, {"quantity": "energy of the whole removal from this site by that reagent", "definition": "[the starting surface] + 2 SiCl₄ → [the surface without its Hf atom and 4 F] + HfF₂Cl₂ + 2 SiFCl₃", "eV": {"r²SCAN+rVV10": 2.24, "HSE06-D3(BJ)": 2.17, "rev-vdW-DF2": 1.81, "RPBE": 0.67, "ωB97M-V": 2.27}, "agreement": "The 4 methods with dispersion agree on the sign, and span 0.46 eV, or 21% of r²SCAN+rVV10's value. RPBE, without dispersion, has the same sign as r²SCAN+rVV10."}], "states": {"about": "All of these are r²SCAN+rVV10's, unless a key names another method. An atom's number is its place in the cell, and a bonded neighbour is any atom within about 1.3 times the sum of the covalent radii. A slab's gap and edges are those of the whole thin slab at its k-points, surface states and underside included, so they aren't the material's own. Where a molecule has no bound empty level, its LUMO is a state of its box. The dipole is the whole cell's, and is positive where its positive end is on top. Numbers differ from state to state. Positions are those of the reacting atom, its ligands and their bonded neighbours, or of the atoms around a vacancy, with the vacuum along +z.", "each": [{"state": "the starting surface", "formula": "Hf₃₉F₁₅₆", "bonded_neighbours_Å": {"Hf13": "F174 1.88, F175 1.88, F153 2.07, F76 2.08, F77 2.09, F82 2.13"}, "bonds_that_tie_it_to_the_surface_Å": {"Hf13": [2.07, 2.08, 2.09, 2.13]}, "bader_charges_e": {"Hf13": 2.89}, "gap_eV": {"r²SCAN+rVV10": 6.02, "HSE06-D3(BJ)": 7.61}, "band_edges_from_the_vacuum_eV": {"r²SCAN+rVV10": {"highest_filled": -10.51, "lowest_empty": -4.49}, "HSE06-D3(BJ)": {"highest_filled": -11.7, "lowest_empty": -4.09}}, "dipole_e_Å": -0.11, "positions_Å": "Hf13 6.33 10.29 19.48; F76 5.63 12.05 18.63; F77 7.32 10.35 17.64; F82 4.81 9.64 18.13; F153 6.89 8.31 19.21; F174 7.81 11.00 20.38; F175 5.08 10.06 20.86"}, {"state": "the surface with 1 Cl on its Hf atom and 1 F fewer", "formula": "Hf₃₉ClF₁₅₅", "other_starts_relaxed_by_dft_lie_higher_by_eV": [0.31, 0.43], "bonded_neighbours_Å": {"Hf13": "F173 1.87, F174 2.06, F76 2.07, F77 2.08, F82 2.13, Cl195 2.32"}, "bonds_that_tie_it_to_the_surface_Å": {"Hf13": [2.06, 2.07, 2.08, 2.13]}, "ligands'_bonds_to_metal_atoms_Å": ["Cl: Cl195–Hf13 2.32"], "rise_from_its_starting_place_Å": 0.0, "bader_charges_e": {"Hf13": 2.81, "Cl195": -0.61}, "gap_eV": {"r²SCAN+rVV10": 4.66, "HSE06-D3(BJ)": 5.75}, "dipole_e_Å": -0.1}, {"state": "the surface with 2 Cl on its Hf atom and 2 F fewer", "formula": "Hf₃₉Cl₂F₁₅₄", "other_starts_relaxed_by_dft_lie_higher_by_eV": [0.29, 0.44], "bonded_neighbours_Å": {"Hf13": "F173 2.06, F76 2.07, F77 2.08, F82 2.12, Cl195 2.31, Cl194 2.31"}, "bonds_that_tie_it_to_the_surface_Å": {"Hf13": [2.06, 2.07, 2.08, 2.12]}, "ligands'_bonds_to_metal_atoms_Å": ["Cl: Cl194–Hf13 2.31", "Cl: Cl195–Hf13 2.31"], "rise_from_its_starting_place_Å": 0.0, "bader_charges_e": {"Hf13": 2.72, "Cl194": -0.6, "Cl195": -0.59, "sum over the ligands": -1.19}, "gap_eV": {"r²SCAN+rVV10": 4.36, "HSE06-D3(BJ)": 5.41}, "band_edges_from_the_vacuum_eV": {"r²SCAN+rVV10": {"highest_filled": -8.83, "lowest_empty": -4.47}, "HSE06-D3(BJ)": {"highest_filled": -9.47, "lowest_empty": -4.06}}, "dipole_e_Å": -0.08, "positions_Å": "Hf13 6.33 10.30 19.47; F76 5.63 12.05 18.61; F77 7.30 10.34 17.64; F82 4.84 9.67 18.11; F173 6.89 8.33 19.21; Cl194 4.79 10.05 21.18; Cl195 8.16 11.21 20.55"}, {"state": "HCl", "formula": "HCl", "bonded_neighbours_Å": {"H1": "Cl2 1.28"}, "bader_charges_e": {"H1": 0.29, "Cl2": -0.29}}, {"state": "HF", "formula": "HF", "bonded_neighbours_Å": {"H1": "F2 0.92"}, "bader_charges_e": {"H1": 0.72, "F2": -0.72}}, {"state": "the surface without its Hf atom and 4 F", "formula": "Hf₃₈F₁₅₂", "other_starts_relaxed_by_dft_lie_higher_by_eV": [0.0, 0.03, 0.03, 0.12], "bonded_neighbours_Å": {"F170": "Hf32 2.03, Hf9 2.42", "F75": "Hf35 2.17, Hf11 2.18", "Hf9": "8 F at 1.87 to 2.57", "Hf35": "F174 1.87, F149 2.04, F161 2.04, F155 2.13, F139 2.15, F75 2.17, F152 2.21", "Hf32": "F170 2.03, F152 2.04, F79 2.04, F80 2.07, F73 2.10, F154 2.11, F142 2.14", "F149": "Hf35 2.04, Hf20 2.21", "Hf20": "8 F at 1.90 to 2.27"}, "gap_eV": {"r²SCAN+rVV10": 6.05, "HSE06-D3(BJ)": 7.62}, "dipole_e_Å": 0.03, "positions_Å": "Hf9 4.80 12.93 17.19; Hf20 10.87 8.55 17.15; Hf32 4.08 8.89 16.50; Hf35 7.25 6.85 17.81; F75 7.18 8.93 17.17; F149 9.14 7.55 18.10; F170 4.79 10.53 17.47"}, {"state": "HfF₂Cl₂", "formula": "HfCl₂F₂", "bonded_neighbours_Å": {"Hf1": "F3 1.87, F2 1.87, Cl5 2.31, Cl4 2.31"}, "bader_charges_e": {"Hf1": 2.6, "F2": -0.68, "F3": -0.68, "Cl4": -0.62, "Cl5": -0.62}, "homo_lumo_gap_eV": {"r²SCAN+rVV10": 6.49, "HSE06-D3(BJ)": 7.46}, "positions_Å": "Hf1 7.90 8.15 7.96; F2 6.96 9.29 6.81; F3 6.66 7.28 9.06; Cl4 9.34 9.41 9.27; Cl5 9.07 6.59 6.72"}, {"state": "HfF₄", "formula": "HfF₄", "bonded_neighbours_Å": {"Hf1": "F5 1.89, F2 1.89, F4 1.89, F3 1.89"}, "bader_charges_e": {"Hf1": 2.78, "F5": -0.69}}, {"state": "SiCl₄", "formula": "SiCl₄", "bonded_neighbours_Å": {"Si1": "Cl3 2.02, Cl2 2.02, Cl5 2.02, Cl4 2.02"}, "bader_charges_e": {"Si1": 3.03, "Cl5": -0.76}}, {"state": "SiFCl₃", "formula": "SiCl₃F", "bonded_neighbours_Å": {"Si1": "F2 1.57, Cl3 2.01, Cl4 2.01, Cl5 2.01"}, "bader_charges_e": {"Si1": 3.14, "F2": -0.86, "Cl5": -0.76}}]}, "run_times": ["r²SCAN+rVV10 relaxation in our DFT code, with the learned potential PET-MAD choosing the steps, 17 runs (190 to 195 atoms): 114 to 1,067 s each on 16 vCPUs (AMD EPYC, Intel Xeon).", "r²SCAN+rVV10 single point in our DFT code, with a search for lower electronic states, 17 runs (190 to 195 atoms): 252 to 568 s each on 16 vCPUs (AMD EPYC, Intel Xeon, Intel Xeon 6975P-C).", "search for low forms with the learned potential PET-MAD and D3(BJ), 8 runs (190 to 195 atoms): 2,137 to 8,924 s each on 16 vCPUs (AMD EPYC, Intel Xeon).", "rev-vdW-DF2 single point in our DFT code, with a search for lower electronic states, 5 runs (190 to 195 atoms): 109 to 389 s each on 16 vCPUs (AMD EPYC, Intel Xeon).", "RPBE single point in our DFT code, with a search for lower electronic states, 5 runs (190 to 195 atoms): 140 to 289 s each on 16 vCPUs (Intel Xeon).", "HSE06-D3(BJ) single point in our DFT code, with a search for lower electronic states, 2 runs (195 atoms): 30 to 31 s each on one H200.", "ωB97M-V single point in our DFT code, with a search for lower electronic states, 2 runs (195 atoms): 111 to 128 s each on one H200.", "HSE06-D3(BJ) single point in our DFT code, with a search for lower electronic states, 3 runs (190 to 195 atoms): 33 to 36 s each on one H100.", "ωB97M-V single point in our DFT code, with a search for lower electronic states, 3 runs (190 to 195 atoms): 108 to 136 s each on one H100.", "search for a molecule's low forms with the learned potential OrbMol-v2, 6 runs (2 to 5 atoms): 9 to 19 s each on 8 vCPUs (AMD EPYC, Intel Xeon).", "r²SCAN+rVV10 relaxation of a molecule in our DFT code, with the learned potential OrbMol-v2 choosing the steps, 6 runs (2 to 5 atoms): 12 to 21 s each on 16 vCPUs (AMD EPYC).", "r²SCAN+rVV10 single point of a molecule in our DFT code, with a search for lower electronic states, 6 runs (2 to 5 atoms): 31 to 67 s each on 8 vCPUs (AMD EPYC).", "rev-vdW-DF2 single point of a molecule in our DFT code, with a search for lower electronic states, 6 runs (2 to 5 atoms): 18 to 26 s each on 8 vCPUs (AMD EPYC).", "RPBE single point of a molecule in our DFT code, with a search for lower electronic states, 6 runs (2 to 5 atoms): 9 to 17 s each on 8 vCPUs (AMD EPYC).", "HSE06-D3(BJ) single point of a molecule in our DFT code, with a search for lower electronic states, 4 runs (2 to 5 atoms): 17 to 28 s each on 8 vCPUs (AMD EPYC).", "ωB97M-V single point of a molecule in our DFT code, with a search for lower electronic states, 4 runs (2 to 5 atoms): 60 to 99 s each on 8 vCPUs (AMD EPYC).", "HSE06-D3(BJ) single point of a molecule in our DFT code, with a search for lower electronic states (5 atoms): 11 s on one H100.", "ωB97M-V single point of a molecule in our DFT code, with a search for lower electronic states (5 atoms): 23 s on one H200.", "HSE06-D3(BJ) single point of a molecule in our DFT code, with a search for lower electronic states (5 atoms): 11 s on one H200.", "ωB97M-V single point of a molecule in our DFT code, with a search for lower electronic states (5 atoms): 17 s on one H100.", "r²SCAN+rVV10 single point of the bulk crystal in our DFT code, with a search for lower electronic states (30 atoms): 32 s on 16 vCPUs (AMD EPYC).", "rev-vdW-DF2 single point of the bulk crystal in our DFT code, with a search for lower electronic states (30 atoms): 13 s on 16 vCPUs (AMD EPYC).", "RPBE single point of the bulk crystal in our DFT code, with a search for lower electronic states (30 atoms): 12 s on 16 vCPUs (AMD EPYC).", "HSE06-D3(BJ) single point of the bulk crystal in our DFT code, with a search for lower electronic states (30 atoms): 26 s on one H200.", "ωB97M-V single point of the bulk crystal in our DFT code, with a search for lower electronic states (30 atoms): 43 s on one H200."]}